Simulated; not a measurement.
{"formula": "C6H10INO2", "space_group": "P-1", "property": "band gap under pressure", "method": {"name": "r²SCAN+rVV10, from cells of slightly less and more volume with the shape and atoms relaxed, at 0 K", "program": "dft", "known_error": "In our tests of r²SCAN on nine mostly stiff crystals without moments, the gap's dE/d ln V was on average 1.0 eV from the measured one and its dE/dP 7 meV per GPa, though a soft crystal's error per GPa can be many times that."}, "notes": ["Its molecules, chains or layers are only weakly bound to one another, so the modulus, and any slope per GPa, is rough.", "The slopes leave out spin–orbit coupling, which can change them.", "The remaining notes are on the crystal's structure and ground state.", "In a crystal of molecules, the gap in r²SCAN+rVV10 was typically 35 to 45% narrower than by G₀W₀ in our tests.", "With spin–orbit coupling a gap in r²SCAN+rVV10 is usually too narrow, so it needn't be nearer the real one than the gap without."], "caution": "Some of these results are doubtful; see the notes after them.", "values": {"gap_slope_with_pressure_meV_per_GPa": -16.3, "gap_slope_with_log_volume_eV": 0.19, "least_direct_gap_slope_with_log_volume_eV": 0.21, "hydrostatic_bulk_modulus_GPa": 11.6}, "structure": {"cell": {"a": 5.821, "b": 6.458, "c": 11.766, "alpha": 101.34, "beta": 91.92, "gamma": 114.35}, "sites": [["C", "2i", 0.0135, 0.1669, 0.2937], ["C", "2i", 0.0376, 0.7088, 0.7957], ["C", "2i", 0.0785, 0.9659, 0.2403], ["C", "2i", 0.1268, 0.3164, 0.4951], ["C", "2i", 0.2223, 0.9159, 0.6388], ["C", "2i", 0.2412, 0.8681, 0.8958], ["H", "2i", 0.0775, 0.5656, 0.7499], ["H", "2i", 0.0781, 0.1702, 0.8228], ["H", "2i", 0.1154, 0.8879, 0.3089], ["H", "2i", 0.1872, 0.9937, 0.9506], ["H", "2i", 0.2464, 0.0282, 0.1954], ["H", "2i", 0.2847, 0.7678, 0.9505], ["H", "2i", 0.3223, 0.1055, 0.6567], ["H", "2i", 0.352, 0.8392, 0.6554], ["H", "2i", 0.3947, 0.4172, 0.3841], ["H", "2i", 0.4153, 0.9678, 0.8613], ["O", "2i", 0.123, 0.8304, 0.5164], ["O", "2i", 0.2505, 0.4165, 0.5917], ["N", "2i", 0.205, 0.3314, 0.3899], ["I", "2i", 0.3118, 0.4776, 0.1305]], "relaxed_in": "r²SCAN+rVV10", "starting_structure": "a measured one from the Crystallography Open Database"}, "ground_state": {"method": "r²SCAN+rVV10", "program": "dft", "energy_above_hull_meV_per_atom": 184, "band_gap_eV": 3.96, "band_gap_with_spin_orbit_eV": 3.85, "magnetic_order": "none"}, "notes_on_the_results": {"notes": ["With 2% less and more volume (steps of 0.02 in ln V), and the shape and atoms relaxed, the pressure changes by +0.25 and −0.21 GPa, which is a bulk modulus of 11.6 GPa. Each 1% of volume changes a by 0.58%, b by 0.37% and c by 0.18%, and the angles too.", "The r²SCAN+rVV10 gap changes by −3 meV when squeezed and by +5 meV when stretched, so dE/d ln V is 0.19 eV and dE/dP is −16.3 meV per GPa.", "The least direct gap changes by −3 meV when squeezed and by +5 meV when stretched, so its dE/d ln V is 0.21 eV and its dE/dP is −17.8 meV per GPa.", "A slope of under 1 eV in the volume is within the method's error, so even its sign is unsure.", "The remaining notes are on the crystal's structure and ground state.", "Its volume ends 7% smaller than in the measured structure from which it began. The calculation leaves out thermal and zero-point expansion."]}, "run_times": {"this_property": ["r²SCAN+rVV10 relaxation in a fixed cell, 11 runs (40 atoms, 120 k-points): from 12 s (1 step) to 2.3 min (9 steps) on 16 vCPUs, summing to 10 min.", "r²SCAN+rVV10 single point with band energies, 3 runs (40 atoms, 24 k-points, bands at 58 k-points): 8 to 35 s each on 16 vCPUs, summing to 52 s.", "Together these used 2.9 vCPU-hours."]}}